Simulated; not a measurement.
{"formula": "Na3Cr2SbTe6", "space_group": "C2/m", "property": "magnetic ground state among collinear orders", "method": {"name": "r²SCAN+rVV10", "program": "dft", "known_error": "On insulators without a U in our tests, it told rightly whether a magnet has a net moment or is an antiferromagnet in 124 of 135, missed measured ordered moments by 0.4 μB on average, and gave an order to 9 of 22 that really have none. Its competing phases and elements may have used any of our builds. Put on one zero, their energies agreed within 0.13 meV per atom in nine of ten, but about one magnetic run in fifty ended in another state."}, "notes": ["The moments are spins alone, and a site's is that within a sphere whose radius is about 0.4 of its atom's shortest bond.", "A label such as Te1 counts that element's sites, in the structure's order.", "The values with spin–orbit coupling rest on a further run, with no atom moved and the spins started along c. All the others leave it out."], "caution": "Some of these results are doubtful; see the notes after them.", "values": {"magnetic_order": "ferromagnetic", "kind_of_order_is_decided_in_this_method": true, "net_moment_μB_per_formula_unit": 6.0, "magnetisation_T": 0.21, "site_moments_μB": {"Cr": 3.22, "Sb": 0.04, "Te1": -0.1, "Te2": -0.11}, "with_spin_orbit": {"sizes_of_spin_moments_μB": {"Cr": 3.23}, "net_spin_moment_μB_per_formula_unit": 6.02}, "without_it_on_the_same_k_points": {"sizes_of_spin_moments_μB": {"Cr": 3.22}, "net_spin_moment_μB_per_formula_unit": 6.0}, "list_of_orders": [{"order": "parallel spins", "energy_meV_per_magnetic_atom": 0}, {"order": "spins opposed in none of the Cr–Cr pairs at 4.14 Å, none at 4.18 Å and all at 7.77 Å", "energy_meV_per_magnetic_atom": 1.9}, {"order": "spins opposed in none of the Cr–Cr pairs at 4.14 Å, all at 4.18 Å and none at 7.77 Å", "energy_meV_per_magnetic_atom": 26}, {"order": "spins opposed in none of the Cr–Cr pairs at 4.14 Å, all at 4.18 Å and all at 7.77 Å", "energy_meV_per_magnetic_atom": 28}, {"order": "spins opposed in all of the Cr–Cr pairs at 4.14 Å, none at 4.18 Å and all at 7.77 Å", "energy_meV_per_magnetic_atom": 35}]}, "structure": {"cell": {"a": 7.19, "b": 12.459, "c": 7.779, "beta": 108.06}, "sites": [["Na", "2a", 0, 0, 0], ["Na", "4g", 0, 0.3438, 0], ["Cr", "4h", 0, 0.1675, 0.5], ["Sb", "2d", 0, 0.5, 0.5], ["Te", "4i", 0.2124, 0, 0.7108], ["Te", "8j", 0.2494, 0.1792, 0.2869]], "relaxed_in": "r²SCAN+rVV10", "starting_structure": "a calculated one from the Alexandria database"}, "ground_state": {"method": "r²SCAN+rVV10", "program": "dft", "energy_above_hull_meV_per_atom": 26}, "notes_on_the_results": {"notes": ["By their coarse meshes of k-points, the list's energies can be several meV off.", "This is the lowest state found from 11 collinear starts. The list's distances and energies, per Cr, are from rougher runs with fewer k-points, on the structure relaxed from parallel spins. With the full k-points, and relaxed only where that promised a gain, the best other state lies 2.3 meV per Cr higher. The list leaves out further states, from +28 up.", "Calculated moments can open a gap as narrow as this crystal's in one that is really a metal, as r²SCAN's do in TaSe₂, though a real gap may also be wider."]}}